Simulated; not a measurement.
{"formula": "AlVO4", "space_group": "I-4", "property": "infrared spectrum", "method": {"name": "r²SCAN, from the harmonic vibrations at Γ and the Born charges", "program": "dft", "known_error": "In our tests of r²SCAN on 200 measured infrared and Raman lines of 41 crystals, half of the frequencies were within 1.6% and nine in ten within 7%, soft ones worst, but no intensity was compared with a measurement."}, "notes": ["By symmetry, the optical modes are 3A, seen in Raman spectra alone; and 4B + 4E, seen in both Raman and infrared spectra.", "Only a few kinds of bond are examined in naming a mode's motion, so it may also stretch others.", "The lines are at their harmonic, transverse frequencies. Stability away from Γ wasn't calculated. Intensities are areas, averaged over directions and for a mole of the formula as it's written. A relative one has the largest as 100, and is null where symmetry forbids the line. Brackets give the direction of the field that is absorbed. Only the main shares of the kinetic energy are given.", "The remaining notes are on the crystal's structure and ground state.", "In our tests on thirteen oxides of pentavalent V, the gap in r²SCAN was from 13% narrower than the measured one to 30% wider, and more often wider."], "caution": "The crystal's structure or ground state is in some doubt; see the notes after the results.", "structure": {"cell": {"a": 5.547, "c": 7.937}, "sites": [["Al", "2a", 0, 0, 0], ["V", "2c", 0, 0.5, 0.25], ["O", "8g", 0.0439, 0.2536, 0.1267]], "relaxed_in": "r²SCAN", "starting_structure": "a calculated one from the Alexandria database"}, "values": {"infrared_active_lines": 8, "strongest_line_cm-1": 906, "its_intensity_km_per_mol": 3670, "total_intensity_km_per_mol": 6674, "highest_polar_longitudinal_frequency_cm-1": 1075, "lines": [{"frequency_cm-1": 44, "symmetry": "E (⊥ c)", "relative_intensity": 0, "raman_active": true, "kinetic_energy": "O 99%"}, {"frequency_cm-1": 141, "symmetry": "A", "relative_intensity": null, "raman_active": true, "kinetic_energy": "O 100%"}, {"frequency_cm-1": 318, "symmetry": "A", "relative_intensity": null, "raman_active": true, "kinetic_energy": "O 100%"}, {"frequency_cm-1": 320, "symmetry": "B (∥ c)", "relative_intensity": 1, "raman_active": true, "kinetic_energy": "O 93%"}, {"frequency_cm-1": 358, "symmetry": "E (⊥ c)", "relative_intensity": 11, "raman_active": true, "kinetic_energy": "O 68%, Al 17%"}, {"frequency_cm-1": 361, "symmetry": "B (∥ c)", "relative_intensity": 5, "raman_active": true, "kinetic_energy": "O 75%"}, {"frequency_cm-1": 569, "symmetry": "B (∥ c)", "relative_intensity": 4, "raman_active": true, "kinetic_energy": "Al 61%, V 30%"}, {"frequency_cm-1": 572, "symmetry": "E (⊥ c)", "relative_intensity": 10, "raman_active": true, "kinetic_energy": "Al 61%, V 30%"}, {"frequency_cm-1": 906, "symmetry": "E (⊥ c)", "relative_intensity": 100, "raman_active": true, "kinetic_energy": "O 78%, V 19%", "motion": "stretches V–O and Al–O"}, {"frequency_cm-1": 908, "symmetry": "B (∥ c)", "relative_intensity": 51, "raman_active": true, "kinetic_energy": "O 78%, V 19%", "motion": "stretches V–O and Al–O"}, {"frequency_cm-1": 1043, "symmetry": "A", "relative_intensity": null, "raman_active": true, "kinetic_energy": "O 100%", "motion": "stretches V–O and Al–O"}]}, "ground_state": {"method": "r²SCAN", "program": "dft", "energy_above_hull_meV_per_atom": 40, "magnetic_order": "none"}, "notes_on_the_results": {"notes": ["The Born charges, as means over directions and each element's atoms, are 3.76 for Al, 3.75 for V and −1.88 for O. A line's dipole needn't follow from the mean Born charges, since their principal values run from −4.06 to −0.77 for O.", "The remaining notes are on the crystal's structure and ground state.", "The crystal lies 40 meV per atom above another structure of this formula, one from the Materials Project in space group P-1."]}, "run_times": {"this_property": ["r²SCAN DFPT Γ-point phonons, permittivity and Born charges with their ground state (6 atoms, 4×4×4 k-mesh, further k-points of its own for the field's response): 26 s on 4 vCPUs (Intel Xeon)."]}}